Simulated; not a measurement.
{"material": "amorphous TiO₂", "defect": "electrons trapped by the film itself, singly and as a closed-shell pair", "method": "These results are calculated by density functional theory, in the hybrid HSE06 unless a key names another functional. The film is modelled by 6 periodic cells, with no surface, which were chosen from 8 for a low energy and a wide gap. First the learned potential PET-MAD-S 1.6 quenched them from the melt at about 50 K/ps, with springs to keep hot anions from pairing. r²SCAN then aged each by keeping whichever of over 100 local disturbances lowered it, and r²SCAN+rVV10 relaxed it to zero stress. Plain r²SCAN then relaxed its atoms once more. Each site is one cell, with the deepest trap that was found in it at each charge. A pair can lie elsewhere than a single carrier, or switch several bonds, so U needn't be one trap's. Our plane-wave PAW DFT code relaxed each charge at fixed volume and spin, first in r²SCAN (500 eV) from distorted starts and from the neighbouring charges' structures, and then in HSE06 (450 eV) from the best of those, at Γ. Spin–orbit coupling and zero-point motion are left out. Charged cells have Kumagai and Oba's correction, and vertical levels that of Gake et al., both in our own code, with the film's dielectric constants from perturbation theory in r²SCAN, at Γ in one to three of its cells. A carrier that is trapped away from the defect gets a point charge of its own, even in a neutral cell. With a distant carrier the correction is rough, and can be off by more than the error stated below.", "known_error": "In our tests, mostly on vacancies, H and main-group guests in oxides and nitrides, a site's thermodynamic level in HSE06 moved by 0.05 eV in VASP at the same structures (root mean square), by 0.2 in a cell four times as large, and by 0.2 with 60% more starts, which moved a mean of six sites by 0.1. Most hardly moved, and a few by 1 eV or more. Those starts moved HSE06's vertical levels by 0.4 eV, and formation energies in both HSE06 and r²SCAN by 0.2, apart from two sites in Si₃N₄. Where we compared them, HSE06's gaps of such cells lay from about 1.5 eV under measured ones (SiO₂ and AlN) to about 1 over (Nb₂O₅), so whether a level near an edge is in a real film's gap isn't settled.", "check_against_measurements": "In HSE06, eleven vertical levels in amorphous oxides were 0.9 eV from measured absorption, photoemission and detrapping energies (root mean square), which misses our bar of 0.6, though an absorption also has the attraction that these leave out. The error in a change was 1.2 eV, against 2.1 for predicting none. HSE06's thermodynamic levels in two silicate glasses failed against redox potentials in melts: under 80% of pairs were in order, and changes were worse than predicting none. A melt compensates each charge and these cells don't, and the errors follow the defect's charge, by about 1 eV for each unit.", "definitions": "A level is the Fermi level at which two relaxed charges are equal in energy, whatever barrier lies between them. A vertical level keeps the atoms of its first charge, and has no attraction between electron and hole. Each method's edges are its own highest filled and lowest empty levels of the same cell with nothing added. They can be tail states, and they and the film's own traps can lie on the miscoordinated atoms that a fast quench leaves. U is the level at which a charge gains an electron less that at which it loses one. A carrier counts as spread if under about half of it lies in a sphere of 15 atoms' volume. So small a cell can't hold a shallow, hydrogen-like state. A state with no unpaired electron is spin-restricted. Each method has its own state of each charge, which is the lowest that it found, except that one with a spread carrier has to be 0.7 eV lower to count. Charges that weren't tried can be lower, as the film itself can trap further carriers. A bond is any contact within 0.45 Å of the covalent radii's sum that no third atom bridges at over 80°. But two cations, or two anions, that have two N or O neighbours in common count as bonded only if they share a filled orbital near the gap. An atom's spin or share is that in its Voronoi cell. Where a state lists contacts between the film's cations, two that have an N or O neighbour in common appear only if they share a filled orbital near the gap. A real bond can be missing from that list.", "charges_tried": ["0", "−1", "−2"], "site": "1 of 6", "the_host_cells_atoms_by_number_of_bonds_in_r2scan": {"O": {"2": 14, "3": 55, "4": 3}, "Ti": {"4": 1, "5": 11, "6": 22, "7": 2}}, "structure_before_relaxing_made_from_the_r2scan_host": {"lattice_angstrom": [[10.664, 0.099, 0.021], [0.099, 10.546, 0.112], [0.021, 0.118, 11.075]], "positions_angstrom": {"O1": [8.8, 3.4, 10.56], "O2": [9.72, 7.33, 10.16], "O3": [4.75, 6.49, 8.78], "O4": [3.1, 1.81, 10.62], "O5": [5.94, 9.86, 2.09], "O6": [5.13, 2.06, 8.07], "O7": [6.82, 10.5, 8.27], "O8": [3.29, 4.92, 2.75], "O9": [7.16, 10.32, 5.16], "O10": [10.29, 5.09, 1.02], "O11": [1.79, 2.48, 8.04], "O12": [2.86, 7.14, 7.31], "O13": [4.77, 0.85, 5.67], "O14": [10.26, 10.37, 5.11], "O15": [7.7, 7.9, 4.35], "O16": [4.46, 7.49, 2.28], "O17": [3.17, 9.18, 0.49], "O18": [6.52, 1.99, 11.0], "O19": [8.03, 10.03, 11.21], "O20": [10.56, 7.24, 7.83], "O21": [1.97, 7.42, 9.89], "O22": [2.68, 9.36, 2.98], "O23": [3.44, 0.05, 8.22], "O24": [3.84, 6.53, 4.94], "O25": [1.55, 10.35, 9.68], "O26": [4.18, 1.03, 3.21], "O27": [5.15, 9.0, 4.48], "O28": [8.65, 10.0, 3.05], "O29": [1.54, 6.83, 1.8], "O30": [9.84, 3.79, 7.91], "O31": [1.67, 1.27, 3.7], "O32": [7.6, 3.96, 4.65], "O33": [9.68, 2.14, 3.57], "O34": [9.09, 7.87, 1.73], "O35": [2.23, 4.7, 11.14], "O36": [9.08, 6.11, 3.54], "O37": [8.79, 5.57, 6.03], "O38": [9.51, 9.46, 8.94], "O39": [1.17, 9.17, 7.6], "O40": [0.3, 9.16, 2.86], "O41": [4.83, 3.27, 4.34], "O42": [8.1, 3.45, 1.87], "O43": [4.47, 4.78, 6.66], "O44": [0.3, 9.07, 0.34], "O45": [8.47, 1.62, 6.17], "O46": [6.2, 7.94, 11.08], "O47": [2.41, 3.32, 5.16], "O48": [3.74, 4.14, 9.2], "O49": [6.92, 1.63, 3.42], "O50": [5.19, 10.28, 10.47], "O51": [0.47, 2.68, 10.43], "O52": [5.61, 3.86, 1.54], "O53": [7.49, 5.64, 0.33], "O54": [6.21, 4.44, 9.73], "O55": [10.56, 7.53, 4.98], "O56": [2.18, 8.62, 5.2], "O57": [6.32, 6.72, 5.97], "O58": [9.71, 1.13, 1.04], "O59": [5.24, 8.75, 7.02], "O60": [1.5, 4.92, 8.7], "O61": [6.12, 5.5, 3.34], "O62": [4.41, 6.05, 11.19], "O63": [0.78, 4.79, 3.56], "O64": [0.85, 3.05, 1.94], "O65": [8.29, 8.88, 6.92], "O66": [8.31, 1.38, 9.09], "O67": [10.45, 3.67, 5.52], "O68": [1.2, 5.61, 6.14], "O69": [10.38, 1.09, 7.86], "O70": [7.39, 6.85, 8.74], "O71": [2.15, 0.57, 5.9], "O72": [7.06, 3.81, 7.34], "Ti73": [9.82, 2.92, 1.1], "Ti74": [3.1, 5.91, 9.79], "Ti75": [6.64, 3.42, 3.13], "Ti76": [5.33, 3.8, 8.12], "Ti77": [3.32, 10.65, 10.24], "Ti78": [4.73, 5.55, 1.94], "Ti79": [8.93, 7.76, 8.34], "Ti80": [7.44, 5.97, 4.61], "Ti81": [0.98, 4.05, 7.27], "Ti82": [3.41, 1.68, 4.71], "Ti83": [3.72, 8.1, 3.95], "Ti84": [9.38, 8.11, 3.58], "Ti85": [5.81, 10.7, 3.7], "Ti86": [1.64, 8.59, 1.57], "Ti87": [0.62, 2.85, 3.87], "Ti88": [0.65, 8.61, 9.5], "Ti89": [4.6, 6.89, 6.95], "Ti90": [1.29, 10.05, 4.34], "Ti91": [9.83, 2.5, 9.2], "Ti92": [6.24, 6.41, 10.04], "Ti93": [1.54, 0.41, 7.6], "Ti94": [1.39, 4.95, 1.73], "Ti95": [1.28, 7.54, 6.52], "Ti96": [9.12, 6.42, 0.58], "Ti97": [3.77, 4.58, 4.9], "Ti98": [5.05, 0.29, 7.38], "Ti99": [10.35, 5.62, 4.93], "Ti100": [9.4, 9.91, 1.3], "Ti101": [5.06, 8.83, 0.93], "Ti102": [8.68, 0.77, 4.37], "Ti103": [2.23, 3.2, 9.84], "Ti104": [8.46, 3.6, 6.33], "Ti105": [6.75, 8.65, 5.86], "Ti106": [7.0, 3.58, 0.18], "Ti107": [6.84, 0.49, 10.09], "Ti108": [8.76, 10.77, 7.73]}}, "gap_in_hse06_ev": 4.27, "gap_in_r2scan_ev": 3.01, "levels": [{"charges": "0/−1", "above_valence_edge_in_hse06_ev": 3.54, "below_conduction_edge_in_hse06_ev": 0.73, "above_valence_edge_in_r2scan_ev": 2.94}, {"charges": "−1/−2", "above_valence_edge_in_hse06_ev": 4.47, "below_conduction_edge_in_hse06_ev": -0.2, "notes_on_hse06": ["Here it lies above the conduction edge, so charge −2 is at best metastable."]}, {"charges": "0/−2", "above_valence_edge_in_hse06_ev": 4.0, "below_conduction_edge_in_hse06_ev": 0.27}], "vertical_levels": [{"from_charge": "−1", "to_charge": "0", "above_valence_edge_in_hse06_ev": 2.59, "below_conduction_edge_in_hse06_ev": 1.68}, {"from_charge": "−2", "to_charge": "−1", "above_valence_edge_in_hse06_ev": 3.62, "below_conduction_edge_in_hse06_ev": 0.65}], "u_by_charge_in_hse06_ev": {"−1": 0.93}, "states_in_hse06": [{"charge": "0", "unpaired_electrons": 0, "lowest_of_the_charges_tried_at_fermi_levels": "below 3.54 eV", "unpaired_electrons_tried_in_either_method": [0], "starts": {"HSE06": 1, "r²SCAN": 1}, "largest_force_ev_per_angstrom": 0.042}, {"charge": "−1", "unpaired_electrons": 1, "carriers": "bound", "lowest_of_the_charges_tried_at_fermi_levels": "above 3.54 eV", "correction_included_in_hse06_ev": 0.04, "atoms_with_most_spin": [{"atom": "Ti74", "spin": 0.84, "bonds": "O at 1.97, O at 2.02, O at 2.05, O at 2.09, O at 2.12, O at 2.17 Å"}], "other_minima": [{"uncorrected_energy_over_this_in_hse06_ev": 0.05, "unpaired_electrons": 1}, {"uncorrected_energy_over_this_in_hse06_ev": 0.24, "unpaired_electrons": 1}, {"uncorrected_energy_over_this_in_hse06_ev": 0.69, "unpaired_electrons": 1}], "unpaired_electrons_tried_in_either_method": [1], "starts": {"HSE06": 6, "r²SCAN": 8}, "largest_force_ev_per_angstrom": 0.019}, {"charge": "−2", "unpaired_electrons": 0, "carriers": "bound", "correction_included_in_hse06_ev": 0.15, "shortest_new_or_shortened_unbridged_contacts_between_the_films_cations": ["Ti74–Ti103 at 2.46 Å"], "trapped_pairs": [{"what": "a pair of electrons", "mainly_on": [{"atom": "Ti74", "share": 0.36, "bonds": "O at 1.96, O at 2.00, O at 2.06, O at 2.06, O at 2.06, O at 2.22, Ti at 2.46 Å"}, {"atom": "Ti103", "share": 0.27, "bonds": "O at 1.88, O at 1.95, O at 1.96, O at 2.03, O at 2.04, O at 2.12, Ti at 2.46 Å"}]}], "other_minima": [{"uncorrected_energy_over_this_in_hse06_ev": 0.32, "unpaired_electrons": 0}], "unpaired_electrons_tried_in_either_method": [0], "starts": {"HSE06": 6, "r²SCAN": 19}, "largest_force_ev_per_angstrom": 0.028, "relaxed_positions_of_atoms_that_moved_over_0.15_angstrom": {"O35": [2.25, 4.59, 11.31], "O41": [5.02, 3.45, 4.28], "O61": [6.28, 5.59, 3.24], "Ti74": [3.01, 5.7, 9.83], "Ti82": [3.24, 1.55, 4.8], "Ti103": [2.22, 3.37, 9.8]}}]}